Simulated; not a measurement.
{"formula": "Rb3ScCr2S6", "space_group": "C2/m", "property": "effective masses", "method": {"name": "r²SCAN without spin–orbit coupling or phonons, as the bare bands' conductivity masses, averaged over each edge's carriers at 300 K", "program": "The DFT code and BoltzTraP2 26.3.1", "known_error": "We have no test on magnets or on bands as narrow as its holes', whose masses depend strongly on the functional, and whose real carriers often hop as small polarons."}, "notes": ["A carrier's mass is the harmonic mean over directions.", "The distance to the next band is the least at one k-point, among the states within 0.1 eV of the edge.", "A density-of-states mass is that of one band with both spins which would hold as many carriers.", "The moments are held in their order, which a real crystal may have lost at 300 K. Another order, even of nearly the same energy, can halve or double a heavy mass.", "Coordinates of k are in the reciprocal axes of the conventional cell.", "The remaining notes are on the crystal's structure and ground state.", "r²SCAN can choose the wrong magnetic order, or give one to a crystal that really has none."], "caution": "Some of these results are doubtful; see the notes after them.", "structure": {"cell": {"a": 6.452, "b": 11.174, "c": 7.798, "beta": 106.04}, "sites": [["Rb", "2a", 0, 0, 0], ["Rb", "4g", 0, 0.3369, 0], ["Sc", "2d", 0, 0.5, 0.5], ["Cr", "4h", 0, 0.1668, 0.5], ["S", "4i", 0.2105, 0, 0.6739], ["S", "8j", 0.2323, 0.3262, 0.6753]], "relaxed_in": "r²SCAN", "starting_structure": "a calculated one from the Alexandria database"}, "values": {"electron_mass_mₑ": 2.4, "electron_masses_by_direction_mₑ": {"at 16° from a": 1.6, "along b": 2.5, "at 16° from the normal to the ab plane": 4.3}, "electron_density_of_states_mass_mₑ": 3.7, "effective_density_of_conduction_states_at_300_K_per_cm3": 1.8e+20, "conduction_bottom_at": "near k = (0.24, 0.92, 0.15)", "distance_to_the_next_conduction_band_of_its_spin_eV": 0.04, "distance_to_the_conduction_bottom_of_the_other_spin_eV": 0.14, "hole_mass_mₑ": 3.2, "hole_masses_by_direction_mₑ": {"at 17° from a": 2.0, "along b": 3.5, "at 17° from the normal to the ab plane": 6.8}, "hole_density_of_states_mass_mₑ": 3.3, "effective_density_of_valence_states_at_300_K_per_cm3": 1.5e+20, "valence_top_at": "zone-boundary point k = (0, 1, 0)", "distance_to_the_next_valence_band_of_its_spin_eV": 0.0, "distance_to_the_valence_top_of_the_other_spin_eV": 0.15}, "ground_state": {"method": "r²SCAN", "program": "dft", "energy_above_hull_meV_per_atom": 20, "magnetic_order": "ferromagnetic", "kind_of_order_is_decided_in_this_method": false}, "notes_on_the_results": {"notes": ["HSE06 puts the valence top at Γ, so the holes' masses may differ from these.", "The remaining notes are on the crystal's structure and ground state.", "The magnetic order is undecided, since the lowest states are too close to rank with confidence.", "The gap depends on the order: in r²SCAN and on the same k-points, another state, with opposed spins and no net moment, has a gap that is 0.11 eV wider.", "Without a U, the gap in r²SCAN of a compound with moments on an open d shell can be several times too narrow."]}, "run_times": {"this_property": ["r²SCAN single point with band energies, 7 runs (12 atoms, 192 k-points, spin-polarised): from 8 s (bands at 1 k-point) to 49 s (bands at 289 k-points) on 16 vCPUs, summing to 2.6 min.", "BoltzTraP2, band interpolation and Boltzmann transport (12 atoms, 13 bands, 596 irreducible k-points): 29 s on 4 vCPUs (AMD EPYC).", "Together these used 43 vCPU-minutes."]}}